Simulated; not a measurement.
{"material": "amorphous SiO₂/largely crystalline HfO₂ with an oxide layer of 50% Ta and 50% W, at 3.6×10¹⁴ cations/cm²", "family": "thinner and thicker dipole layers between amorphous silica and largely crystalline hafnia", "design": {"dopant": "W", "codopant": "Ta", "share": 50, "cations": 4}, "added_cations_1e14_per_cm2": {"Ta": 1.81, "W": 1.81}, "method": "Learned potentials made this structure. NEP89 quenched the two films, and PET-MAD relaxed them, and then, with every mass set to 25 u, melted the middle of the stack at 5000 K, held it at 3200 K for 4.5 ps, cooled it to 1400 K in 9 ps and then to 100 K, and relaxed it. r²SCAN at 500 eV (PAW, Γ point, dipole correction) then relaxed it for up to 12 steps, towards 0.12 eV/Å. Atoms tagged 0 stayed where the potentials put them, and those tagged 2 moved as one body. The undoped stacks' and crystalline oxides' values were calculated beforehand in the DFT code, with the same PAW files. A threshold shift is the vacuum step of a blank, which is the same stack with a layer of HfO₂, less this stack's. The blank's layer has as many cations as this one. What HSE06 adds to the blank is taken from a blank with eight. No cell was tested for whether bonds still join the silica to the hafnia.", "check_against_measurements": "At this dose the method failed its check. With La, Al and Y, mean shifts from the blank were 0.165 V off, where predicting no shift gives 0.166, though the three came out in the measured order. From the stack with no layer, which wasn't the check's zero, they were 0.05 V off. The measured values were interpolated or scaled from other doses, and the other elements and quantities are unchecked at this one. Measured with Ta alone, in other stacks: about +0.1 V from a cap of unknown dose (Sato et al., VLSI Symposium 2008). No measured shift was compared for W.", "limits": "There is no silicon channel, gate metal or fixed charge, and the layer was put at the interface by hand. The potentials have no explicit long-range electrostatics. PET-MAD's energies favour large dipoles more than r²SCAN's do, so it probably exaggerates differences between layers. The slab's free faces can set its gap. The melt's height is fixed by an assumed volume for each oxide, which the added thickness mostly repeats.", "note": "This is one small glass. Its step scatters from glass to glass by 0.6 to 1.2 V, depending on the layer, so only the mean of many is a prediction. A state's shares are as the DFT code divides it among the atoms, and another division would give other shares.", "zero_of_the_shifts": "The blank only adds HfO₂ to HfO₂, which should shift nothing, yet its vacuum step lies 0.21 ± 0.05 V from that of the stack with no layer, for an unknown cause. So the zero of these shifts is unsure by about that much, and those from the blank were mostly more negative than the measured ones. This layer's mean shift is negative from the blank and positive from the stack with no layer, so the calculation doesn't show which way it moves a threshold.", "threshold_shift_of_all_cells_V": {"mean": -0.165, "standard_error": 0.078, "cells": 126, "mean_from_the_stack_with_no_layer": 0.047}, "r2SCAN": {"vacuum_step_hafnia_less_silica_eV": -0.57, "slab_gap_eV": 2.943, "highest_filled_state_shares": {"O": 0.93, "Si": 0.0, "Hf": 0.07, "W": 0.0, "Ta": 0.0}, "lowest_empty_state_shares": {"O": 0.36, "Si": 0.02, "Hf": 0.03, "W": 0.48, "Ta": 0.1}, "threshold_shift_V": -0.418, "largest_force_left_eV_per_angstrom": 0.11, "dopants": {"Ta": {"effective_coordination_number": 4.19, "oxygen_bond_angstrom": 1.897, "share_of_its_oxygens_on_Si": 0.38, "share_of_its_oxygens_on_Hf": 0.38}, "W": {"effective_coordination_number": 4.22, "oxygen_bond_angstrom": 1.837, "share_of_its_oxygens_on_Si": 0.2, "share_of_its_oxygens_on_Hf": 0.6}}, "Si_O_Si_bridges": 45, "oxygens_on_one_Si": 6, "O_O_bonds": 0}, "structure_from_the_learned_potentials": {"cell_angstrom": [10.5, 10.5, 28.0], "elements": "O O O O O O Si O O O O Si O Si O O O O O O Si Si O O O Si O O Si Si O O Si O O O Si Si O O O Si O Si O Si O O O O O Si Si Si O O Si Si O Si O Si O Si O O O Si O O O Si O O O Hf O O O Hf Hf Hf O O O Hf Hf O O O O O O O O O O O Hf O O Hf O Hf O Hf O O Hf Hf O O Hf O O Hf Hf Hf O O O O O Hf Hf Hf O O O O O O Hf O O O Hf Hf O O Hf Hf O O O O W O O Ta O O O Ta O O O W O", "tags": "100011010110110101000100011010111101001101001011100110001101101100100010121122221211212212122221111112212112212121122112222121111212211211122212111111111111111", "positions_angstrom": [[9.382, 4.124, 16.982], [0.661, 9.747, 8.015], [6.392, 0.08, 5.75], [7.056, 6.276, 7.64], [7.128, 1.293, 13.184], [6.486, 4.554, 9.487], [3.548, 4.322, 8.262], [9.252, 1.591, 17.363], [1.014, 5.761, 5.392], [1.652, 9.319, 10.488], [5.11, 0.55, 12.052], [2.032, 4.522, 5.691], [3.397, 7.24, 11.067], [6.683, 9.428, 9.816], [0.21, 8.219, 5.897], [7.125, 0.409, 10.465], [8.786, 9.761, 6.74], [3.425, 5.411, 9.398], [6.623, 9.384, 8.165], [3.448, 2.837, 8.91], [7.683, 5.137, 8.571], [4.943, 9.418, 11.968], [4.848, 4.446, 7.293], [6.923, 8.059, 5.815], [3.56, 4.6, 5.04], [10.382, 5.6, 9.188], [4.669, 4.79, 11.55], [0.083, 6.417, 7.804], [1.519, 10.376, 9.27], [8.781, 2.547, 7.765], [7.576, 8.256, 10.593], [2.123, 5.153, 11.85], [2.382, 8.404, 11.607], [3.422, 9.255, 12.506], [0.452, 0.403, 5.637], [8.975, 2.278, 9.39], [10.4, 6.648, 6.194], [6.131, 1.59, 6.318], [0.391, 4.05, 9.46], [8.54, 7.338, 13.06], [1.228, 3.154, 5.242], [10.44, 2.595, 10.118], [7.602, 1.926, 6.877], [0.953, 1.858, 6.203], [0.642, 6.56, 10.233], [5.069, 4.354, 5.686], [8.812, 5.692, 9.583], [6.001, 8.292, 12.674], [6.47, 2.946, 11.41], [2.431, 1.623, 6.813], [10.278, 2.245, 7.258], [6.501, 1.342, 11.685], [6.167, 1.076, 14.506], [3.51, 1.493, 8.005], [5.62, 2.829, 5.366], [5.017, 1.381, 7.471], [7.298, 7.411, 12.004], [6.202, 4.524, 11.088], [8.871, 6.285, 5.707], [3.428, 5.632, 10.986], [0.875, 1.296, 9.778], [7.275, 6.494, 6.049], [6.946, 5.829, 11.729], [0.84, 6.201, 11.784], [2.263, 4.556, 7.303], [8.531, 4.134, 7.633], [5.175, 9.156, 10.365], [10.399, 9.663, 6.57], [6.222, 5.468, 5.294], [3.064, 0.186, 8.814], [1.24, 7.617, 12.467], [7.186, 9.444, 6.63], [9.546, 6.886, 16.936], [4.036, 10.281, 22.948], [4.033, 9.252, 19.122], [9.144, 7.988, 18.749], [9.273, 2.634, 20.947], [7.532, 7.841, 22.903], [7.538, 10.284, 22.951], [5.784, 3.882, 22.531], [5.998, 3.093, 18.866], [7.535, 1.223, 21.426], [5.724, 1.42, 17.678], [7.68, 4.038, 19.264], [4.034, 2.588, 22.898], [0.347, 0.113, 17.747], [4.039, 6.468, 21.425], [9.286, 0.104, 21.137], [0.405, 6.68, 19.204], [4.033, 5.031, 22.956], [9.192, 9.563, 17.281], [2.279, 2.628, 20.946], [0.539, 5.028, 22.96], [9.28, 7.882, 20.945], [5.788, 0.105, 21.134], [7.548, 6.834, 19.325], [10.287, 8.422, 14.847], [4.038, 7.214, 15.464], [2.44, 3.027, 18.737], [7.46, 9.311, 19.02], [0.672, 1.506, 19.173], [5.788, 9.133, 22.523], [5.781, 2.631, 20.943], [3.923, 5.924, 17.068], [7.534, 5.033, 22.96], [9.308, 2.993, 18.894], [2.197, 4.293, 16.859], [0.529, 2.586, 22.901], [9.282, 3.883, 22.535], [5.836, 7.994, 18.867], [5.787, 5.352, 21.141], [3.774, 1.491, 19.33], [7.535, 6.471, 21.431], [3.954, 6.752, 19.169], [7.635, 1.501, 19.311], [2.289, 9.13, 22.523], [0.539, 6.465, 21.428], [7.53, 0.325, 17.67], [0.62, 4.063, 18.899], [2.295, 7.877, 20.939], [7.528, 2.59, 22.903], [4.043, 7.839, 22.896], [9.287, 5.356, 21.148], [2.249, 8.181, 18.855], [4.035, 1.219, 21.423], [0.521, 5.532, 17.428], [6.753, 3.656, 16.977], [5.703, 9.431, 17.19], [2.888, 1.88, 16.928], [0.544, 7.836, 22.895], [2.104, 6.875, 17.301], [2.287, 5.35, 21.138], [9.286, 9.134, 22.528], [4.765, 1.995, 14.705], [7.585, 7.594, 15.395], [0.537, 10.277, 22.954], [5.692, 8.192, 15.54], [4.069, 0.233, 17.791], [4.205, 4.069, 18.562], [2.284, 0.102, 21.134], [0.534, 1.218, 21.428], [2.285, 3.882, 22.531], [0.412, 9.209, 19.13], [5.788, 7.88, 20.939], [5.697, 10.061, 14.702], [7.323, 1.54, 15.608], [9.274, 7.072, 14.88], [10.418, 5.528, 14.854], [1.952, 3.314, 14.148], [3.349, 3.087, 15.448], [10.161, 5.308, 12.384], [10.499, 2.766, 11.768], [9.599, 2.843, 14.49], [0.222, 3.773, 13.427], [7.684, 4.618, 14.718], [4.432, 4.514, 15.624], [5.743, 6.829, 17.241], [8.098, 3.393, 15.841], [2.198, 9.831, 17.386]]}, "structure_after_r2SCAN": {"cell_angstrom": [10.5, 10.5, 28.0], "elements": "O O O O O O Si O O O O Si O Si O O O O O O Si Si O O O Si O O Si Si O O Si O O O Si Si O O O Si O Si O Si O O O O O Si Si Si O O Si Si O Si O Si O Si O O O Si O O O Si O O O Hf O O O Hf Hf Hf O O O Hf Hf O O O O O O O O O O O Hf O O Hf O Hf O Hf O O Hf Hf O O Hf O O Hf Hf Hf O O O O O Hf Hf Hf O O O O O O Hf O O O Hf Hf O O Hf Hf O O O O W O O Ta O O O Ta O O O W O", "tags": "100011010110110101000100011010111101001101001011100110001101101100100010121122221211212212122221111112212112212121122112222121111212211211122212111111111111111", "positions_angstrom": [[9.186, 4.248, 16.723], [0.661, 9.747, 8.015], [6.392, 0.08, 5.75], [7.056, 6.276, 7.64], [7.098, 1.266, 13.027], [6.459, 4.588, 9.461], [3.548, 4.322, 8.262], [9.037, 1.749, 17.033], [1.014, 5.761, 5.392], [1.633, 9.347, 10.494], [5.038, 0.656, 11.884], [2.032, 4.522, 5.691], [3.383, 7.278, 11.039], [6.649, 9.451, 9.794], [0.21, 8.219, 5.897], [7.097, 0.454, 10.354], [8.786, 9.761, 6.74], [3.436, 5.43, 9.38], [6.623, 9.384, 8.165], [3.448, 2.837, 8.91], [7.683, 5.137, 8.571], [4.94, 9.5, 11.996], [4.848, 4.446, 7.293], [6.923, 8.059, 5.815], [3.56, 4.6, 5.04], [10.375, 5.613, 9.189], [4.653, 4.832, 11.539], [0.083, 6.417, 7.804], [1.517, 10.386, 9.265], [8.781, 2.547, 7.765], [7.566, 8.292, 10.531], [2.099, 5.19, 11.797], [2.381, 8.436, 11.604], [3.412, 9.3, 12.494], [0.452, 0.403, 5.637], [8.962, 2.275, 9.379], [10.4, 6.648, 6.194], [6.131, 1.59, 6.318], [0.384, 4.061, 9.436], [8.586, 7.415, 12.901], [1.228, 3.154, 5.242], [10.432, 2.6, 10.076], [7.602, 1.926, 6.877], [0.953, 1.858, 6.203], [0.627, 6.601, 10.207], [5.069, 4.354, 5.686], [8.805, 5.695, 9.582], [5.994, 8.29, 12.631], [6.456, 2.998, 11.348], [2.431, 1.623, 6.813], [10.278, 2.245, 7.258], [6.462, 1.394, 11.545], [6.023, 1.073, 14.267], [3.51, 1.493, 8.005], [5.62, 2.829, 5.366], [5.017, 1.381, 7.471], [7.29, 7.448, 11.922], [6.178, 4.572, 11.062], [8.871, 6.285, 5.707], [3.415, 5.672, 10.967], [0.881, 1.318, 9.734], [7.275, 6.494, 6.049], [6.932, 5.873, 11.68], [0.821, 6.236, 11.758], [2.263, 4.556, 7.303], [8.531, 4.134, 7.633], [5.167, 9.18, 10.387], [10.399, 9.663, 6.57], [6.222, 5.468, 5.294], [3.064, 0.186, 8.814], [1.238, 7.638, 12.456], [7.186, 9.444, 6.63], [9.391, 7.02, 16.722], [3.845, 10.399, 22.65], [3.855, 9.336, 18.816], [8.963, 8.116, 18.501], [9.082, 2.752, 20.648], [7.342, 7.959, 22.604], [7.347, 10.401, 22.652], [5.593, 4.0, 22.232], [5.85, 3.209, 18.583], [7.344, 1.341, 21.127], [5.516, 1.501, 17.457], [7.505, 4.181, 18.972], [3.843, 2.706, 22.599], [0.172, 0.22, 17.458], [3.848, 6.586, 21.126], [9.095, 0.222, 20.838], [0.25, 6.808, 18.921], [3.842, 5.149, 22.658], [9.002, 9.687, 17.044], [2.088, 2.746, 20.647], [0.348, 5.146, 22.662], [9.09, 8.0, 20.647], [5.597, 0.223, 20.835], [7.365, 6.953, 19.027], [10.19, 8.62, 14.73], [3.89, 7.264, 15.138], [2.275, 3.126, 18.463], [7.239, 9.419, 18.752], [0.45, 1.621, 18.871], [5.597, 9.251, 22.224], [5.59, 2.749, 20.644], [3.744, 6.024, 16.768], [7.343, 5.15, 22.662], [9.134, 3.129, 18.61], [2.06, 4.381, 16.572], [0.338, 2.704, 22.603], [9.092, 4.0, 22.237], [5.65, 8.093, 18.563], [5.596, 5.47, 20.842], [3.54, 1.557, 19.044], [7.344, 6.589, 21.132], [3.767, 6.847, 18.86], [7.472, 1.636, 19.016], [2.098, 9.248, 22.225], [0.348, 6.583, 21.13], [7.322, 0.418, 17.404], [0.46, 4.176, 18.608], [2.104, 7.995, 20.64], [7.337, 2.707, 22.605], [3.852, 7.956, 22.598], [9.096, 5.474, 20.85], [2.049, 8.271, 18.554], [3.844, 1.337, 21.125], [0.369, 5.611, 17.12], [6.627, 3.634, 16.669], [5.53, 9.526, 16.841], [2.715, 1.958, 16.656], [0.353, 7.954, 22.597], [1.923, 6.974, 16.988], [2.096, 5.468, 20.84], [9.095, 9.252, 22.23], [4.684, 2.045, 14.48], [7.471, 7.633, 15.145], [0.346, 10.395, 22.656], [5.554, 8.215, 15.227], [3.877, 0.312, 17.502], [4.039, 4.15, 18.288], [2.093, 0.22, 20.836], [0.344, 1.336, 21.129], [2.094, 3.999, 22.232], [0.239, 9.339, 18.853], [5.597, 7.998, 20.64], [5.455, 10.071, 14.299], [7.158, 1.41, 15.418], [9.225, 7.227, 14.744], [10.361, 5.654, 14.763], [1.925, 3.372, 13.895], [3.274, 3.151, 15.222], [10.12, 5.332, 12.298], [10.431, 2.752, 11.709], [9.687, 2.773, 14.454], [0.164, 3.783, 13.325], [7.61, 4.3, 14.298], [4.343, 4.585, 15.402], [5.573, 6.912, 16.944], [8.015, 3.28, 15.618], [2.001, 9.915, 17.1]]}, "run_times": ["melt and quench of 2 cells with the learned potential PET-MAD, 64 runs (159 atoms): 2,509 to 5,052 s each on 4 vCPUs (AMD EPYC, Intel Xeon).", "r²SCAN relaxation, 128 runs (159 atoms): 104 to 680 s each on 16 vCPUs (AMD EPYC, Intel Xeon).", "HSE06 single point, 4 runs (159 atoms): 399 to 726 s each on 16 vCPUs (AMD EPYC)."]}